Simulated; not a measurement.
{"formula": "InNbO4", "space_group": "P2/c", "property": "the elastic constants, and the bulk, shear and Young's moduli", "method": {"name": "small strains, starting from the crystal as relaxed in MS2", "program": "VASP 6.6.1", "run_in": "MS2", "as_run": ["VASP strained the relaxed crystal, in MS2."], "in_general": "The cell is strained slightly along each independent direction, its atoms are relaxed, and the elastic constants are read from the stresses, in the ground state's own method and magnetic order. The moduli are Hill's means for a dense polycrystal at 0 K. They say how a perfect crystal gives at first, and nothing of when it yields or breaks. Our DFT code, VASP or ABINIT gives the forces and stresses, and our own scripts fit the constants to them. Outside our DFT code they also relax the atoms, and they correct VASP's stress for its cutoff."}, "notes": ["VASP strained the relaxed crystal, in MS2."], "structure": {"cell": {"a": 4.859, "b": 5.802, "c": 5.143, "beta": 90.94}, "sites": [["In", "2e", 0, 0.1819, 0.25], ["Nb", "2f", 0.5, 0.6792, 0.25], ["O", "4g", 0.2407, 0.1178, 0.5982], ["O", "4g", 0.2849, 0.3988, 0.0611]], "relaxed_in": "MS2", "starting_structure": "a measured one from the Crystallography Open Database"}, "values": {"bulk_modulus_in_GPa": 176, "shear_modulus_in_GPa": 64, "Young's_modulus_in_GPa": 172}, "notes_on_the_results": {"notes": ["Elastic constants in GPa (atoms relaxed under strains of about 1%, x along a and y in the plane of a and b): C₁₁ = 261, C₁₂ = 147, C₁₃ = 149, C₂₂ = 238, C₂₃ = 109, C₃₃ = 283, C₄₄ = 66.1, C₅₅ = 87.5, C₆₆ = 56.5, C₁₅ = 0.8, C₂₅ = −8.4, C₃₅ = 19.6, C₄₆ = −14.6.", "A polycrystal, by Hill's mean: bulk modulus 176 GPa, shear modulus 64.4 GPa, Young's modulus 172 GPa, Poisson's ratio 0.34."]}, "run_times": {"this_calculation": ["The learned potential PET-OMat, finite-difference Hessian to precondition DFT's relaxation, 9 runs (12 atoms): 9 to 13 s each on 4 vCPUs (Intel Xeon), summing to 1.9 min.", "VASP, MS2 relaxation in a fixed cell for the elastic constants, 9 runs (12 atoms, 128 k-points): from 5.1 min (3 steps) to 12 min (4 steps) on 16 vCPUs, summing to 66 min.", "Together these used 18 vCPU-hours."]}}